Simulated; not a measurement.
{"material": "amorphous Si₅₆H₄₄ at 1.927 g/cm³", "family": "covalent amorphous films", "design": {"base": "Si", "second": "H", "second_percent": 44, "third": null, "third_percent": 0, "fourth": null, "fourth_percent": 0, "packing": 93}, "nominal_atomic_percent": {"H": 44.0, "Si": 56.0}, "method": "One cell of this glass, which learned potentials quenched from the melt and DFT then relaxed. One cell's values scatter about the glass's. Springs hindered gas molecules from forming while it was hot, and where there is Si they also hinder any O from bonding to C or H. The density is an input. So fast a quench leaves far more dangling bonds than a real film has, and the composition may really crystallise or unmix. VASP then calculated the cells in r²SCAN+rVV10 at one k-point, without spin. A cell counts as relaxed if no force is over 0.15 eV/Å. A learned potential proposes how the ions follow a strain or a field, and directions in which it slides are pinned. That can leave one cell's modulus a fifth too high. The moduli are Voigt's averages, an upper bound. Neighbours are counted within 0.4 Å of the sum of their covalent radii but not across four-membered rings, and their means are over the atoms other than hydrogen. The mean bond length averages each kind of bond's median, and leaves out bonds to hydrogen. The formation energy is from the elements' crystals and molecules, whose runs had their own cutoff and k-meshes, with no correction. The electrons' responses are plain r²SCAN's. The spectrum is of independent electrons on a finer mesh, with the empty bands raised by HSE06's shift. The index is at 633 nm, from ε∞ in a finite field, with that spectrum's dispersion. A defect's absorption can pull a cell's index below √ε∞.", "check_against_measurements": {"summary": "Against measurements on deposited films, at their measured densities, this method's mean error, and its root-mean-square error in a change, were: Young's modulus 15% high and 31% (9 cases, and 4 with no value); index 31% high and 76% (10 cases, and 7 with no value); dielectric constant κ 4% low and 23% (13 cases, and 1 with no value). Over amorphous materials of all sorts, they were 1% high and 2% for 50 bond lengths, and 1% high and 13% for 53 coordination numbers. The index did no better than predicting no change. No formation energy or thermal conductivity was compared.", "properties": {"Young's modulus": {"bar": "missed, with an error in a change of 31%, against a bar of 22% and 143% for predicting no change", "least_change_taken_as_resolved": "37%"}, "dielectric constant κ": {"bar": "missed, with an error in a change of 23%, against a bar of 15% and 40% for predicting no change", "least_change_taken_as_resolved": "27%"}, "mean bond length": {"bar": "missed, with an error in a change of 2.7% among films, against a bar of 2% and 22% for predicting no change", "least_change_taken_as_resolved": "4%"}, "mean coordination number": {"bar": "missed, with an error in a change of 13% (15% among films), against a bar of 10% and 69% for predicting no change", "least_change_taken_as_resolved": "17%"}}, "failed": {"refractive index": "an error in a change of 76%, against a bar of 3.5% and 18% for predicting no change"}}, "atoms_in_the_cell": {"H": 64, "Si": 82}, "density_g_per_cm3": 1.927, "youngs_modulus_gpa": 59.86, "mean_coordination": 3.976, "mean_bond_length_angstrom": 2.326, "formation_energy_ev_per_atom": 0.179, "pressure_gpa": 3.444, "static_dielectric_constant": 9.592, "refractive_index": 3.076, "bulk_modulus_gpa": 43.486, "shear_modulus_gpa": 23.556, "electronic_dielectric_constant": 8.028, "hse06_gap_between_levels_at_gamma_ev": 0.845, "failures": [], "structure_from_the_learned_potential": {"cubic_cell_side_angstrom": 12.683, "positions_angstrom": {"H": [[4.315, 11.594, 11.842], [9.144, 12.382, 10.247], [10.922, 2.994, 11.142], [0.07, 9.171, 8.907], [4.307, 10.407, 1.899], [3.369, 0.727, 10.833], [10.798, 8.248, 4.305], [3.513, 7.547, 5.341], [12.573, 3.114, 0.803], [6.377, 7.744, 0.665], [6.319, 5.465, 12.398], [3.992, 9.209, 10.768], [9.613, 10.869, 8.37], [1.53, 4.844, 11.535], [4.049, 7.742, 12.511], [8.969, 9.089, 10.456], [0.29, 10.458, 2.246], [9.822, 6.225, 11.329], [5.219, 6.821, 1.812], [2.43, 10.805, 10.629], [6.008, 6.067, 8.791], [9.638, 0.495, 6.676], [8.786, 0.19, 1.471], [1.59, 8.862, 10.5], [1.726, 3.744, 1.38], [0.133, 11.508, 0.391], [0.495, 0.598, 9.858], [1.242, 11.045, 4.088], [0.867, 0.809, 12.085], [4.43, 5.698, 10.596], [6.409, 11.503, 10.607], [5.831, 0.617, 11.365], [7.769, 7.223, 10.142], [11.456, 8.862, 10.431], [2.957, 5.839, 0.787], [7.774, 10.211, 9.173], [2.969, 9.852, 0.084], [9.652, 1.871, 9.367], [5.268, 8.28, 6.195], [2.161, 11.009, 8.443], [11.75, 5.239, 9.466], [4.662, 2.805, 12.505], [2.325, 6.651, 11.034], [7.782, 12.27, 12.249], [8.053, 12.464, 7.514], [0.224, 11.007, 10.583], [12.093, 5.663, 1.952], [4.415, 12.086, 1.21], [11.616, 12.339, 6.531], [12.626, 0.888, 7.62], [3.48, 8.956, 8.102], [0.464, 5.995, 7.973], [11.886, 11.736, 8.575], [7.295, 9.475, 1.556], [5.062, 7.902, 3.937], [10.024, 7.333, 9.371], [5.91, 10.151, 0.355], [10.849, 9.041, 2.192], [12.174, 5.055, 12.326], [5.868, 4.215, 10.469], [1.736, 9.941, 5.965], [1.391, 2.492, 11.649], [0.262, 6.939, 9.939], [2.521, 7.171, 3.722]], "Si": [[0.278, 9.703, 5.805], [1.585, 0.672, 2.405], [9.946, 9.938, 7.263], [2.956, 7.33, 0.728], [7.923, 2.748, 12.074], [5.443, 0.38, 1.612], [6.819, 0.699, 12.469], [0.064, 6.093, 4.956], [11.752, 2.152, 4.95], [5.659, 6.754, 3.227], [0.588, 9.012, 2.323], [10.593, 12.013, 3.594], [11.637, 9.063, 11.891], [6.52, 8.919, 12.484], [4.919, 6.67, 9.593], [0.661, 1.551, 6.503], [12.096, 6.64, 7.177], [1.312, 12.416, 0.315], [1.353, 3.631, 10.713], [2.749, 8.328, 2.822], [10.096, 4.137, 2.484], [10.157, 2.952, 8.46], [8.671, 0.473, 2.937], [10.15, 2.088, 12.046], [12.026, 1.008, 2.94], [12.215, 3.856, 9.167], [10.21, 10.758, 12.636], [6.215, 9.414, 6.318], [8.229, 8.376, 7.064], [5.366, 8.675, 10.555], [7.66, 4.924, 6.445], [10.283, 12.596, 11.178], [0.753, 8.022, 0.261], [11.307, 2.538, 1.314], [1.881, 4.927, 5.711], [10.39, 5.389, 6.284], [4.618, 2.485, 1.284], [6.305, 3.613, 2.398], [7.955, 9.382, 2.875], [8.648, 6.933, 8.985], [1.636, 7.469, 10.016], [1.126, 3.575, 7.455], [5.858, 1.774, 8.834], [9.994, 7.101, 12.528], [2.482, 11.858, 3.96], [4.066, 10.174, 3.34], [7.972, 7.111, 3.295], [12.289, 8.199, 4.198], [6.644, 0.21, 7.329], [6.219, 1.349, 5.381], [12.102, 6.211, 0.567], [4.035, 2.081, 5.679], [6.278, 10.342, 4.173], [3.186, 7.514, 8.323], [3.089, 3.64, 4.22], [2.521, 2.779, 2.18], [11.316, 4.36, 4.427], [2.571, 0.328, 5.979], [8.738, 6.773, 5.467], [5.109, 4.72, 4.052], [2.936, 11.108, 11.98], [6.544, 12.584, 3.619], [3.189, 11.961, 7.945], [8.768, 9.111, 11.923], [5.383, 5.131, 6.317], [8.93, 5.915, 1.552], [7.987, 2.866, 5.419], [7.24, 4.676, 0.581], [8.47, 4.602, 8.602], [11.966, 8.859, 7.693], [11.182, 11.214, 5.691], [8.344, 2.768, 3.162], [2.825, 3.208, 8.958], [6.37, 10.46, 9.562], [10.023, 10.283, 2.218], [3.662, 1.072, 9.412], [9.895, 1.922, 6.365], [5.307, 11.064, 7.654], [12.217, 12.159, 9.948], [7.017, 3.384, 10.031], [4.665, 3.324, 7.558], [3.469, 6.468, 6.341]]}}, "structure_relaxed_by_dft": {"cubic_cell_side_angstrom": 12.683, "positions_angstrom": {"H": [[4.253, 11.606, 11.595], [9.144, 12.241, 10.248], [10.907, 2.923, 11.074], [12.537, 8.904, 9.007], [4.46, 10.476, 2.019], [3.341, 0.842, 10.879], [10.982, 8.447, 4.38], [3.505, 7.662, 5.385], [12.606, 3.078, 0.706], [6.497, 7.767, 0.747], [6.286, 5.434, 12.386], [3.995, 9.072, 10.793], [9.645, 10.863, 8.38], [1.137, 4.731, 11.654], [4.091, 7.598, 12.542], [8.987, 9.144, 10.355], [0.502, 10.799, 2.244], [9.939, 6.075, 11.246], [5.224, 6.845, 1.792], [2.305, 10.478, 10.787], [6.045, 6.017, 8.733], [9.557, 0.514, 6.37], [8.82, 0.124, 1.49], [1.502, 8.668, 10.484], [1.717, 3.654, 1.318], [0.082, 11.707, 0.193], [0.602, 0.4, 9.973], [1.335, 11.023, 4.212], [1.231, 0.928, 12.105], [4.461, 5.633, 10.577], [6.456, 11.379, 10.685], [5.861, 0.56, 11.339], [7.821, 7.177, 10.073], [11.454, 8.483, 10.566], [2.854, 5.838, 0.964], [7.732, 10.163, 9.093], [3.237, 9.89, 0.262], [9.777, 1.68, 9.338], [5.251, 8.29, 6.221], [2.127, 11.076, 8.53], [11.581, 5.298, 9.292], [4.644, 2.679, 12.474], [2.376, 6.522, 11.107], [7.858, 12.245, 12.236], [8.032, 12.538, 7.579], [0.129, 10.771, 10.487], [11.502, 6.73, 2.243], [4.526, 11.959, 1.099], [11.55, 12.418, 6.552], [12.587, 0.962, 7.606], [3.418, 8.913, 8.197], [0.503, 6.128, 7.758], [11.909, 11.744, 8.507], [7.24, 9.708, 1.617], [5.147, 7.865, 3.961], [10.093, 7.252, 9.286], [5.93, 10.139, 0.276], [10.869, 8.999, 2.242], [12.11, 5.386, 0.271], [5.825, 4.177, 10.571], [1.838, 10.087, 6.178], [1.08, 2.374, 11.397], [0.306, 6.642, 9.934], [2.486, 7.326, 3.768]], "Si": [[0.398, 9.777, 5.968], [1.609, 0.605, 2.425], [9.96, 9.941, 7.251], [2.999, 7.316, 0.813], [7.923, 2.698, 12.074], [5.483, 0.293, 1.582], [6.856, 0.646, 12.446], [0.147, 6.197, 4.725], [11.769, 2.258, 4.873], [5.708, 6.728, 3.194], [0.747, 9.344, 2.373], [10.641, 11.999, 3.607], [11.69, 8.934, 11.963], [6.538, 8.875, 12.461], [4.944, 6.585, 9.549], [0.625, 1.606, 6.471], [12.064, 6.59, 6.898], [1.395, 12.423, 0.29], [1.098, 3.645, 10.637], [2.835, 8.448, 2.859], [10.136, 4.112, 2.424], [10.08, 2.841, 8.408], [8.702, 0.455, 2.951], [10.159, 2.019, 12.005], [12.048, 1.009, 2.921], [12.079, 3.925, 8.991], [10.233, 10.659, 12.647], [6.216, 9.4, 6.422], [8.258, 8.351, 7.032], [5.38, 8.579, 10.536], [7.593, 4.991, 6.414], [10.3, 12.505, 11.155], [0.906, 8.275, 0.363], [11.346, 2.503, 1.248], [1.867, 4.993, 5.598], [10.283, 5.193, 6.383], [4.608, 2.384, 1.262], [6.286, 3.536, 2.383], [7.957, 9.4, 2.876], [8.699, 6.865, 8.908], [1.644, 7.26, 10.05], [1.067, 3.664, 7.354], [5.8, 1.845, 8.856], [9.816, 7.042, 12.375], [2.551, 11.871, 4.043], [4.18, 10.221, 3.452], [8.024, 7.104, 3.238], [12.479, 8.395, 4.22], [6.621, 0.275, 7.369], [6.201, 1.394, 5.386], [11.928, 6.755, 0.823], [4.015, 2.134, 5.703], [6.369, 10.341, 4.3], [3.173, 7.446, 8.348], [3.078, 3.644, 4.173], [2.511, 2.721, 2.163], [11.303, 4.501, 4.387], [2.566, 0.379, 6.028], [8.777, 6.739, 5.431], [5.112, 4.691, 4.012], [2.966, 11.007, 12.002], [6.56, 12.578, 3.65], [3.16, 12.025, 8.02], [8.763, 9.075, 11.819], [5.327, 5.156, 6.279], [8.916, 5.852, 1.475], [7.956, 2.947, 5.371], [7.195, 4.621, 0.566], [8.447, 4.532, 8.527], [11.913, 8.751, 7.673], [11.246, 11.237, 5.725], [8.366, 2.754, 3.12], [2.702, 3.297, 8.941], [6.353, 10.412, 9.567], [10.055, 10.245, 2.244], [3.608, 1.173, 9.452], [9.857, 1.97, 6.248], [5.277, 11.117, 7.703], [12.237, 12.03, 9.921], [6.996, 3.414, 10.058], [4.593, 3.399, 7.59], [3.447, 6.506, 6.304]]}}, "run_times": ["melt and quenches on learned NEPs in LAMMPS, and an anneal on PET-MAD-S 1.6, 6 runs (145 to 146 atoms): 6,234 to 6,518 s each on 4 vCPUs (AMD EPYC).", "r²SCAN+rVV10 relaxation in VASP, 6 runs (145 to 146 atoms): 265 to 3,183 s each on 16 vCPUs (AMD EPYC).", "r²SCAN response to a field in VASP, 3 runs (145 to 146 atoms): 569 to 1,589 s each on 16 vCPUs (AMD EPYC, Intel Xeon).", "r²SCAN+rVV10 force constants in VASP, 3 runs (145 to 146 atoms): 480 to 874 s each on 16 vCPUs (Intel Xeon).", "r²SCAN+rVV10 elastic constants in VASP, 6 runs (145 to 146 atoms): 553 to 945 s each on 16 vCPUs (AMD EPYC, Intel Xeon).", "HSE06 levels in VASP, 4 runs (145 to 146 atoms): 63 to 154 s each on 16 vCPUs (AMD EPYC, Intel Xeon).", "r²SCAN optical spectrum in VASP, 4 runs (145 to 146 atoms): 326 to 410 s each on 16 vCPUs (AMD EPYC).", "r²SCAN response to a field in VASP, with no result: 80 s on 16 vCPUs (AMD EPYC)."]}